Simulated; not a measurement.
{"formula": "TbVO4", "space_group": "I4_1/amd", "property": "the elastic constants, and the bulk, shear and Young's moduli", "method": {"name": "small strains, starting from the crystal as relaxed in LAK", "program": "VASP 6.6.1", "run_in": "LAK", "as_run": ["VASP strained the relaxed crystal, in LAK."], "in_general": "The cell is strained slightly along each independent direction, its atoms are relaxed, and the elastic constants are read from the stresses, in the ground state's own method and magnetic order. The moduli are Hill's means for a dense polycrystal at 0 K. They say how a perfect crystal gives at first, and nothing of when it yields or breaks. Our DFT code, VASP or ABINIT gives the forces and stresses, and our own scripts fit the constants to them. Outside our DFT code they also relax the atoms, and they correct VASP's stress for its cutoff.", "caveats": ["Our PAW files hold the 4f electrons of Tb in the core, as those of a trivalent ion, so its 4f moments and levels are left out unless a method treats that shell by name."]}, "notes": ["VASP strained the relaxed crystal, in LAK."], "caution": "Some of these results are doubtful; see the notes after them.", "structure": {"origin_choice": 2, "cell": {"a": 7.188, "c": 6.355}, "sites": [["Tb", "4a", 0, 0.75, 0.125], ["V", "4b", 0, 0.25, 0.375], ["O", "16h", 0, 0.0666, 0.2023]], "relaxed_in": "LAK", "starting_structure": "a measured one from the Crystallography Open Database"}, "values": {"bulk_modulus_in_GPa": 142, "shear_modulus_in_GPa": 53, "Young's_modulus_in_GPa": 141}, "notes_on_the_results": {"notes": ["Elastic constants in GPa (atoms relaxed under strains of about 1%, x along a and y in the plane of a and b): C₁₁ = 252, C₁₂ = 54.0, C₁₃ = 92.1, C₃₃ = 315, C₄₄ = 47.7, C₆₆ = 19.4.", "A polycrystal, by Hill's mean: bulk modulus 142 GPa, shear modulus 52.7 GPa, Young's modulus 141 GPa, Poisson's ratio 0.33. The crystal is so anisotropic that the mean is only a rough guide, since Reuss's and Voigt's bounds put the shear modulus between 43.7 and 61.7 GPa."]}, "run_times": {"this_calculation": ["The learned potential PET-OMat, finite-difference Hessian to precondition DFT's relaxation, 4 runs (12 atoms): 12 to 14 s each on 4 vCPUs (AMD EPYC), summing to 52 s.", "VASP, LAK relaxation in a fixed cell for the elastic constants, 4 runs (12 atoms, 5×5×5 k-mesh): from 5.2 min (4 steps) to 9.8 min (7 steps) on 16 vCPUs, summing to 29 min.", "Together these used 7.7 vCPU-hours."]}}